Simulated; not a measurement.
{"material": "amorphous In₁₀Te₅₇Se₃₃", "family": "infrared chalcogenide glasses", "design": {"base": "Te", "second": "Se", "second_percent": 33, "third": "In", "third_percent": 10, "fourth": null, "fourth_percent": 0}, "nominal_atomic_percent": {"In": 10.0, "Se": 33.0, "Te": 57.0}, "method": "One cell of this glass, which learned potentials quenched from the melt and DFT then relaxed. One cell's values scatter about the glass's. The melts were cooled under a load, which was chosen to bring six trial glasses near their measured densities. So fast a quench leaves more disorder than a real glass has, and the composition may really crystallise or unmix. VASP then calculated the cells in r²SCAN+rVV10 at one k-point, without spin. A cell counts as relaxed if no force is over 0.15 eV/Å. A learned potential proposes how the ions follow a strain or a field, and directions in which it slides are pinned. That can leave one cell's modulus a fifth too high. The moduli are Voigt's averages, an upper bound. Neighbours are counted within 0.4 Å of the sum of their covalent radii but not across four-membered rings, and their means are over the atoms. The mean bond length averages each kind of bond's median. The formation energy is from the elements' crystals and molecules, whose runs had their own cutoff and k-meshes, with no correction. The electrons' responses are plain r²SCAN's. The spectrum is of independent electrons on a finer mesh, with the empty bands raised by HSE06's shift. Tauc's line is fitted where α is 100,000 to 400,000 per cm. The index is at 1550 nm, from that spectrum alone. The index leaves out the defects' absorption, below the Tauc gap or under 0.25 eV in r²SCAN. A nearly gapless cell's index can be a fifth from the others'.", "check_against_measurements": {"summary": "Against measurements on chalcogenide films and glasses, this method's mean error, and its root-mean-square error in a change, were: density 3% low and 4% (32 cases, and 1 with no value); Young's modulus 14% low and 20% (32 cases); index 7% high and 11% (18 cases); dielectric constant κ 4% high and 24% (8 cases, and 2 with no value); Tauc gap 22% low and 29% (27 cases). Over amorphous materials of all sorts, they were 1% high and 2% for 50 bond lengths, and 1% high and 13% for 53 coordination numbers. Between like materials the Tauc gap did no better than predicting no change. There were too few cases to judge dielectric constant κ. No formation energy or thermal conductivity was compared.", "properties": {"density": {"bar": "met", "least_change_taken_as_resolved": "10%"}, "Young's modulus": {"bar": "missed, with an error in a change of 20%, against a bar of 13% and 44% for predicting no change", "least_change_taken_as_resolved": "22%"}, "refractive index": {"bar": "missed, with an error in a change of 11%, against a bar of 3.5% and 22% for predicting no change", "least_change_taken_as_resolved": "13%"}, "mean bond length": {"bar": "missed, with an error in a change of 2.7% among films, against a bar of 2% and 22% for predicting no change", "least_change_taken_as_resolved": "4%"}, "mean coordination number": {"bar": "missed, with an error in a change of 13% (15% among films), against a bar of 10% and 69% for predicting no change", "least_change_taken_as_resolved": "17%"}}, "failed": {"Tauc gap, between like materials": "an error in a change of 29%, against a bar of 9% and 24% for predicting no change"}}, "atoms_in_the_cell": {"In": 10, "Se": 33, "Te": 57}, "density_g_per_cm3": 5.447, "youngs_modulus_gpa": 18.516, "mean_coordination": 2.76, "mean_bond_length_angstrom": 2.753, "formation_energy_ev_per_atom": -0.044, "bulk_modulus_gpa": 14.704, "shear_modulus_gpa": 7.176, "failures": [], "structure_from_the_learned_potential": {"cubic_cell_side_angstrom": 14.807, "positions_angstrom": {"In": [[6.586, 8.026, 8.709], [7.348, 9.291, 4.505], [2.803, 4.781, 0.31], [10.832, 13.608, 1.093], [6.319, 3.292, 0.358], [3.586, 2.779, 12.317], [10.269, 8.725, 7.009], [10.655, 10.802, 3.693], [13.797, 12.846, 3.464], [6.32, 6.384, 2.284]], "Se": [[8.225, 5.964, 8.513], [0.471, 6.041, 0.427], [9.76, 11.177, 1.194], [6.793, 5.732, 14.383], [5.256, 2.501, 9.93], [7.791, 9.698, 7.207], [13.323, 10.253, 2.946], [8.585, 4.943, 2.815], [1.975, 2.197, 14.6], [4.537, 3.967, 2.156], [11.65, 10.94, 6.312], [11.41, 13.772, 3.619], [2.093, 2.859, 4.91], [1.786, 10.047, 1.597], [5.38, 1.463, 13.69], [1.308, 2.836, 10.669], [0.671, 14.122, 2.025], [7.155, 8.927, 1.84], [8.639, 14.655, 0.26], [12.1, 2.033, 2.153], [5.738, 12.674, 1.947], [1.628, 14.136, 12.525], [8.273, 12.03, 4.354], [4.798, 10.458, 4.833], [3.878, 7.241, 1.818], [10.164, 6.131, 1.566], [9.861, 8.317, 4.335], [14.283, 8.384, 10.385], [12.38, 2.814, 9.335], [6.002, 6.914, 5.036], [6.544, 8.146, 11.297], [3.183, 0.224, 11.019], [3.755, 5.337, 12.778]], "Te": [[12.823, 3.784, 0.471], [12.289, 6.866, 13.217], [14.394, 2.481, 3.648], [7.296, 2.005, 7.602], [12.959, 2.626, 6.841], [9.294, 0.836, 9.584], [0.168, 12.529, 6.038], [7.042, 10.871, 13.235], [2.408, 3.441, 8.45], [10.952, 14.519, 7.127], [11.28, 0.241, 11.654], [6.858, 1.381, 3.752], [14.4, 2.219, 13.616], [7.358, 5.662, 11.158], [3.241, 12.6, 8.028], [8.677, 2.121, 1.484], [9.055, 11.445, 9.974], [1.424, 6.889, 11.422], [8.045, 2.502, 11.553], [10.851, 4.45, 6.029], [10.908, 9.326, 9.947], [13.401, 10.804, 14.322], [12.085, 6.57, 7.367], [9.155, 12.717, 12.426], [13.655, 5.145, 3.989], [5.125, 11.587, 9.718], [14.425, 14.543, 9.516], [3.821, 8.293, 8.519], [0.591, 0.521, 7.039], [1.857, 12.023, 14.79], [1.13, 6.312, 3.075], [1.387, 8.279, 13.861], [1.042, 12.042, 10.729], [10.948, 9.439, 14.364], [4.409, 0.024, 2.16], [3.123, 8.934, 5.898], [0.62, 5.499, 7.773], [13.816, 4.678, 10.421], [13.013, 13.563, 14.144], [10.505, 2.751, 12.873], [13.875, 9.712, 5.489], [5.615, 13.98, 11.127], [5.567, 12.971, 14.067], [4.969, 13.159, 5.906], [9.393, 5.986, 13.829], [11.44, 6.375, 10.574], [8.973, 12.46, 6.859], [2.783, 10.49, 12.517], [7.868, 5.389, 5.874], [2.498, 13.777, 3.98], [12.219, 12.898, 9.202], [9.16, 1.716, 5.469], [0.515, 9.943, 8.715], [4.704, 4.906, 9.223], [2.582, 5.256, 5.563], [4.967, 1.26, 6.192], [4.546, 9.651, 1.316]]}}, "structure_relaxed_by_dft": {"cubic_cell_side_angstrom": 14.981, "positions_angstrom": {"In": [[6.304, 8.291, 8.383], [7.282, 9.615, 4.751], [3.351, 4.975, 0.315], [11.099, 13.44, 1.049], [6.861, 3.441, 0.536], [3.59, 2.96, 12.274], [10.149, 9.142, 7.275], [10.89, 10.879, 3.852], [14.414, 11.924, 2.854], [6.44, 6.484, 2.449]], "Se": [[8.079, 6.3, 8.574], [0.873, 5.866, 0.212], [9.994, 10.959, 1.241], [7.087, 5.927, 14.702], [5.132, 2.86, 10.022], [7.678, 10.239, 7.396], [13.288, 9.487, 3.475], [8.713, 5.152, 2.987], [2.624, 2.286, 14.745], [4.915, 3.962, 2.219], [11.548, 11.396, 6.541], [12.198, 13.297, 3.402], [2.184, 3.326, 4.984], [1.871, 10.351, 1.601], [6.165, 1.93, 13.467], [1.2, 2.697, 10.837], [0.816, 14.094, 1.978], [7.147, 9.11, 2.031], [8.928, 14.758, 0.401], [12.577, 1.715, 2.104], [5.902, 12.719, 1.713], [1.857, 14.283, 12.589], [8.456, 12.283, 4.233], [4.922, 10.98, 4.821], [3.954, 7.314, 1.92], [10.146, 6.704, 1.915], [9.778, 8.54, 4.669], [14.32, 8.383, 10.523], [12.178, 2.65, 9.221], [5.992, 7.117, 5.266], [6.129, 8.346, 11.09], [3.365, 0.343, 11.136], [3.998, 5.533, 12.754]], "Te": [[13.283, 3.308, 0.281], [12.683, 6.693, 13.39], [14.713, 2.536, 3.727], [7.284, 2.122, 8.077], [13.049, 2.749, 6.744], [9.96, 0.196, 10.752], [0.503, 12.068, 5.737], [6.55, 10.878, 13.316], [1.818, 2.976, 8.346], [11.126, 0.307, 6.194], [11.926, 0.861, 12.604], [7.099, 1.323, 3.95], [0.223, 1.754, 13.93], [6.178, 5.832, 10.874], [3.26, 13.046, 8.087], [8.983, 1.901, 1.784], [8.962, 11.518, 10.275], [1.422, 7.067, 11.327], [8.172, 2.796, 12.008], [11.22, 4.941, 6.098], [10.569, 9.145, 10.118], [13.962, 10.795, 14.965], [12.461, 7.109, 7.252], [9.235, 11.415, 13.025], [13.738, 5.134, 3.612], [5.007, 11.834, 9.761], [14.146, 14.472, 9.419], [3.531, 8.735, 8.213], [14.616, 14.732, 6.704], [2.143, 12.285, 14.924], [1.0, 6.428, 2.789], [1.723, 8.362, 13.774], [0.86, 12.293, 10.794], [11.61, 9.305, 14.933], [4.696, 14.907, 2.16], [3.224, 9.254, 5.51], [0.338, 5.366, 7.975], [13.527, 4.341, 10.561], [12.888, 13.265, 13.897], [10.476, 3.18, 13.562], [13.852, 9.595, 6.034], [5.786, 14.179, 11.097], [5.831, 13.421, 13.995], [5.093, 13.778, 6.122], [9.731, 6.24, 14.345], [11.392, 6.265, 10.982], [9.307, 13.029, 6.512], [2.769, 10.703, 12.54], [8.018, 5.681, 6.059], [2.616, 14.17, 3.854], [11.538, 13.067, 9.754], [9.108, 2.219, 5.831], [0.251, 10.137, 8.931], [4.108, 4.965, 8.963], [2.195, 5.707, 5.811], [5.078, 1.59, 6.512], [4.652, 9.699, 1.307]]}}, "run_times": ["melt and quench on a learned NEP in LAMMPS, and an anneal on PET-MAD-S 1.6, 6 runs (100 atoms): 889 to 1,109 s each on 4 vCPUs (AMD EPYC).", "r²SCAN+rVV10 relaxation in VASP, 6 runs (100 atoms): 1,415 to 3,924 s each on 16 vCPUs (AMD EPYC).", "r²SCAN response to a field in VASP, with no result, 2 runs: 131 to 142 s each on 16 vCPUs (AMD EPYC).", "r²SCAN+rVV10 elastic constants in VASP, 6 runs (100 atoms): 1,473 to 2,348 s each on 16 vCPUs (AMD EPYC, Intel Xeon).", "HSE06 levels in VASP, 4 runs (100 atoms): 208 to 333 s each on 16 vCPUs (AMD EPYC, Intel Xeon).", "r²SCAN optical spectrum in VASP, 4 runs (100 atoms): 706 to 1,193 s each on 16 vCPUs (AMD EPYC, Intel Xeon).", "r²SCAN response to a field in VASP, 2 runs (100 atoms): 2,145 to 8,816 s each on 16 vCPUs (AMD EPYC, Intel Xeon).", "r²SCAN+rVV10 force constants in VASP (100 atoms): 1,399 s on 16 vCPUs (Intel Xeon)."]}